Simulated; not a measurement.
{"formula": "HoPO4", "space_group": "I4_1/amd", "property": "the elastic constants, and the bulk, shear and Young's moduli", "method": {"name": "small strains, starting from the crystal as relaxed in rev-vdW-DF2", "program": "VASP 6.6.1", "run_in": "rev-vdW-DF2", "as_run": ["VASP strained the relaxed crystal, in rev-vdW-DF2."], "in_general": "The cell is strained slightly along each independent direction, its atoms are relaxed, and the elastic constants are read from the stresses, in the ground state's own method and magnetic order. The moduli are Hill's means for a dense polycrystal at 0 K. They say how a perfect crystal gives at first, and nothing of when it yields or breaks. Our DFT code, VASP or ABINIT gives the forces and stresses, and our own scripts fit the constants to them. Outside our DFT code they also relax the atoms, and they correct VASP's stress for its cutoff.", "caveats": ["Our PAW files hold the 4f electrons of Ho in the core, as those of a trivalent ion, so its 4f moments and levels are left out unless a method treats that shell by name."]}, "notes": ["VASP strained the relaxed crystal, in rev-vdW-DF2."], "caution": "Some of these results are doubtful; see the notes after them.", "values": {"bulk_modulus_in_GPa": 152, "shear_modulus_in_GPa": 67, "Young's_modulus_in_GPa": 174}, "structure": {"origin_choice": 2, "cell": {"a": 6.877, "c": 6.025}, "sites": [["Ho", "4a", 0, 0.75, 0.125], ["P", "4b", 0, 0.25, 0.375], ["O", "16h", 0, 0.074, 0.2139]], "relaxed_in": "rev-vdW-DF2", "starting_structure": "a measured one from the Crystallography Open Database"}, "notes_on_the_results": {"notes": ["Elastic constants in GPa (atoms relaxed under strains of about 1%, x along a and y in the plane of a and b): C₁₁ = 288, C₁₂ = 30.8, C₁₃ = 99.5, C₃₃ = 370, C₄₄ = 76.9, C₆₆ = 18.3.", "A polycrystal, by Hill's mean: bulk modulus 152 GPa, shear modulus 66.6 GPa, Young's modulus 174 GPa, Poisson's ratio 0.31. The crystal is so anisotropic that the mean is only a rough guide, since Reuss's and Voigt's bounds put the shear modulus between 51.0 and 82.2 GPa."]}, "run_times": {"this_calculation": ["The learned potential PET-OMat, finite-difference Hessian to precondition DFT's relaxation, 4 runs (12 atoms): 9 to 11 s each on 4 vCPUs (AMD EPYC), summing to 39 s.", "VASP, rev-vdW-DF2 relaxation in a fixed cell for the elastic constants, 4 runs (12 atoms, 5×5×5 k-mesh): from 92 s to 2.8 min (both of those: 2 steps) on 16 vCPUs (AMD EPYC), summing to 8.3 min.", "Together these used 2.3 vCPU-hours."]}}